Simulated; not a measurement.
{"step": "AlFI3* → AlI3* + F*", "face": "IrAl(110)", "about": "Part of a network of reactions for the thermal atomic layer deposition of IrAl on itself. The slab was cut from the crystal at rev-vdW-DF2's lattice (a = 3.006 Å), and is 6.5 Å thick, with its lowest 50% of atoms held and Al and Ir outermost. In rev-vdW-DF2 it had the lowest surface energy, by only 1 to 3%, of 8 endings of 5 low-index faces that aren't polar, each in its smallest cell, at chemical potentials midway between those of the film's equilibria with its two neighbouring solids. In rev-vdW-DF2's tests of this slab with Cl, CO and an adatom, a finer k-mesh than the energies' moved an energy of adsorption by up to 0.04 eV (2.2%), a wider cell (where the site was the same) by 0.02 eV (1.0%), and more held layers by 0.08 eV (4.1%), where the percentages are of those energies' mean size.", "method": "Plane-wave PAW DFT in our DFT code. rev-vdW-DF2 made the structures and vibrations, from starts that learned potentials proposed, and r²SCAN+rVV10, optB88-vdW and RPBE are single points on those structures. optB88-vdW is close kin to rev-vdW-DF2, so their agreement shows little, and RPBE has no dispersion, so it binds large fragments too weakly. A star marks what is adsorbed. Each fragment is alone in its cell on a clean face, where a film that grows is crowded and rough. Energies are electronic, with no zero-point energy unless they say so. The slab is Al32Ir32, with its lowest 32 atoms held, in a cell of 1.02 nm² by 25 Å, with a dipole correction. Its k-mesh is 2×2 shifted for structures and 3×3 for energies, which are extrapolated from a Gaussian smearing of 0.2 eV. Each energy had a search for lower electronic states. rev-vdW-DF2's also tested for a magnet, and the other methods have spin only where it found one. Wavenumbers are with the slab held still, so by the reduced mass the stretch of a bond to one of its atoms is too low, by up to about half where that atom is much the lighter. Reactants and products are each at their lowest found, and apart, from runs that aren't among those timed here. For a metal complex that any cycle doses, a whole silane, H2, O2, O3 and N2O, that is only among the forms in which it lands from the gas. Atoms count as bonded within 1.22 times the sum of their covalent radii plus 0.1 Å, and hollows of different stacking aren't told apart.", "search": "The learned potential PET-MAD began 36 scans and 80 guesses with the bonds half made, and refined the lowest. Another learned potential climbed from 32 copies of the lowest tops. A second search began from a low pose of AlFI3* that DFT had relaxed, and DFT also tried pulling that apart. DFT tried 2 of the lowest paths, and a lower one may exist. Moves between sites and conformers are taken to be faster than the step. One calculator jumped between all these structures, which is the likely cause of any warning on its trajectory's energy.", "known_errors": ["Against 15 barriers of small molecules on Ru, Rh, Ir and NiAl, derived from measurements (three are those of functionals that match molecular beams, one of them RPBE), the mean absolute error was 0.41 eV (46% of the mean size) in rev-vdW-DF2, 0.50 (55%) in r²SCAN+rVV10, 0.35 (39%) in optB88-vdW and 0.16 (18%) in RPBE. On average rev-vdW-DF2 put the 7 from the gas 0.56 eV (77%) too low, the 5 splittings on the surface 0.29 eV (31%) too low and the 3 recombinations 0.28 eV (22%) too high. In rev-vdW-DF2, 29 differences between them of over 0.2 eV (0.87 on average) were 58% off, and 86% had the right sign. So rev-vdW-DF2 missed our pass mark (0.2 eV and 25%, with differences under 50% off and 85% right in sign). RPBE met it. Trends between faces are barely tested. No measured case had a halogen, a precursor or a large ligand, or was on Mo or a silicide.", "In all 26 whole reactions that were checked against tabulated enthalpies (of metal halides, carbonyls and RuO₄), all four methods put the way from the gaseous precursor to the film too far uphill, by a mean 1.6 to 1.9 eV a molecule (47% to 57% of the mean size). Their spread doesn't show this error, and how it's shared among the steps is unknown.", "A random 162 steps were searched again on PET-MAD alone, about three times as hard and from another seed. In rev-vdW-DF2 its top was over 0.1 eV lower (about 14% of a typical barrier) in 24, and that much higher in 11. Only 10 of the lower ones were converged saddles that lead to the products, and those were at most 0.5 eV lower.", "As a test of the program alone, VASP made r²SCAN+rVV10 single points on the same structures for 1099 steps of smaller fragments without spin. Its barriers differed from our DFT code's by a mean 0.004 eV (0.6% of their mean size), and by at most 0.03."], "outcome": "On the lowest proposed path DFT couldn't converge this step's saddle, so the barrier is only an estimate, which may be too high or too low. The top is no stationary point: DFT relaxed it with its reacting coordinates held where PET-MAD's path was highest, and with springs on any other bond within the adsorbate that was about to part. ", "reaction_energy_eV": {"rev-vdW-DF2": 0.91, "r²SCAN+rVV10": 1.17, "optB88-vdW": 0.76, "RPBE": 0.63, "range": "0.54 eV, 62% of their mean size (0.41 eV without RPBE)", "signs": "agree"}, "in_rev-vdW-DF2": {"apart": {"AlFI3*": "Al to 2 Al and 2 Ir; F to 1 Al; I to 1 Al and 2 Ir (×2)", "AlI3*": "Al to 1 Al and 1 Ir; I to 1 Ir; I to 1 Al and 1 Ir", "F*": "F to 1 Al"}, "at_the_top": {"bonds_to_the_slab_Å": {"Al1–Ir(s)": [2.58, 2.59], "Al1–Al(s)": [2.69], "F2–Al(s)": [1.76], "I4–Ir(s)": [2.85], "I4–Al(s)": [3.13], "I5–Ir(s)": [2.83], "I5–Al(s)": [3.24]}, "own_bonds_Å": {"Al1–I3": 2.53, "Al1–I4": 2.67, "Al1–I5": 2.67}, "bader_charge_e": -0.34, "bader_charges_e": {"Al1": 1.95, "F2": -0.85, "I3": -0.66, "I4": -0.41, "I5": -0.37}, "work_function_eV": {"clean": 5.22, "with_it": 4.9}, "d_band_centre_of_the_bonded_atoms_when_clean_eV": -1.69, "largest_move_of_a_slab_atom_Å": 0.21, "wavenumbers_cm-1": "18 24 35 46 54 61 85 89 91 115 185 257 288 346 462", "structure_Å": "Al1 0.00 0.00 1.96; F2 3.12 -1.56 1.50; I3 -1.79 1.09 3.38; I4 -0.13 -2.59 2.61; I5 2.26 1.29 2.58; Al(s) -1.37 0.94 -0.16; Ir(s) -0.46 -1.58 -0.04; Ir(s) 1.30 0.95 -0.06; Al(s) 2.21 -1.64 -0.01; Al(s) 0.46 -4.11 -0.07; Al(s) 3.99 0.91 -0.13"}}, "run_times": ["a search for a fragment's poses with the learned potential PET-MAD (69 atoms): 449 s on 16 vCPUs (AMD EPYC).", "a search for a step's saddles with the learned potential PET-MAD, 2 runs (69 atoms): 1,783 to 2,063 s each on 16 vCPUs (Intel Xeon).", "rev-vdW-DF2 search for a saddle and its ends in our DFT code, with the learned potential PET-MAD choosing the steps, 3 runs (69 atoms): 478 to 9,013 s each on 16 vCPUs (AMD EPYC, Intel Xeon).", "rev-vdW-DF2 relaxation of a slab in our DFT code (64 atoms): 18 s on 16 vCPUs (AMD EPYC).", "rev-vdW-DF2 single point on a slab in our DFT code, with a search for lower electronic states, 3 runs (64 to 69 atoms): 13 to 239 s each on 16 vCPUs (AMD EPYC).", "r²SCAN+rVV10 single point on a slab in our DFT code, with a search for lower electronic states, 2 runs (64 to 69 atoms): 79 to 105 s each on 16 vCPUs (AMD EPYC).", "optB88-vdW single point on a slab in our DFT code, with a search for lower electronic states, 2 runs (64 to 69 atoms): 30 to 149 s each on 16 vCPUs (AMD EPYC, Intel Xeon).", "RPBE single point on a slab in our DFT code, with a search for lower electronic states, 2 runs (64 to 69 atoms): 19 to 41 s each on 16 vCPUs (AMD EPYC, Intel Xeon).", "searches for saddles and their ends with a learned potential, and not DFT (69 atoms): 9 s on one shared H100.", "rev-vdW-DF2 force constants of an adsorbate by finite differences in our DFT code (69 atoms): 978 s on 16 vCPUs (Intel Xeon)."]}